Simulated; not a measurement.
{"formula": "Sr3ZnPdO6", "space_group": "R-3c", "property": "point defect", "of": {"defect": "Pd vacancy"}, "method": {"name": "HSE06 supercell at one k-point, with the atoms held where r²SCAN left them after a search in PBEsol, and corrected for its size", "program": "VASP 6.6.1, with our DFT code for the band gap and the permittivities, and pydefect 0.10.1 for the correction"}, "notes": ["Charges from +4 to −4 were calculated, in a supercell of 66 atoms whose images lie 9.6 Å apart. There, at one mean-value k-point, away from Γ, VASP relaxed 47 defect structures with PBEsol, and then, with r²SCAN, the best at each charge that the defect held. A relaxation stops, often at its first step in the second functional, once it is predicted to gain under 4 meV more in the first or 8 meV in the second, and that gain is counted. One that runs out of steps may have up to 50 meV left. The size correction (after Kumagai and Oba) uses a static permittivity of 13.1 to 14.1 by axis.", "Only the nearest neighbours are listed, so longer bonds may be left out.", "The remaining notes are on the crystal's structure and ground state.", "The gap of an oxide of Zn, Cd, In or tetravalent Sn in r²SCAN is often half the real one."], "caution": "Some of these results are doubtful; see the notes after them.", "values": {"host_band_gap_eV": 3.83, "stable_charges": [2, 1, 0, -2, -4], "further_charges_may_be_stable": true, "transition_levels": [{"charges": "+2/+1", "above_valence_band_eV": 0.25, "below_conduction_band_eV": 3.57}, {"charges": "+1/0", "above_valence_band_eV": 0.95, "below_conduction_band_eV": 2.87}, {"charges": "0/-2", "above_valence_band_eV": 1.39, "below_conduction_band_eV": 2.43}, {"charges": "-2/-4", "above_valence_band_eV": 1.83, "below_conduction_band_eV": 2.0}]}, "structure": {"cell": {"a": 9.607, "c": 11.12}, "sites": [["Sr", "18e", 0.3658, 0, 0.25], ["Zn", "6a", 0, 0, 0.25], ["Pd", "6b", 0, 0, 0], ["O", "36f", 0.0211, 0.1731, 0.3871]], "relaxed_in": "r²SCAN", "starting_structure": "a guess, made by putting other elements into another crystal's structure, and relaxing or resizing it with learned potentials"}, "ground_state": {"method": "r²SCAN", "program": "our DFT code", "energy_above_hull_meV_per_atom": 0, "magnetic_order": "none"}, "notes_on_the_results": {"notes": ["VASP then ran HSE06 on eight of the defect's structures and on the perfect cell, with the atoms held. Those are the states that were stable in r²SCAN or might become so, and the hybrid hasn't tested any other charge. The valence-band top is the perfect cell's highest level, moved by r²SCAN's step from its k-point to the true top, and the gap of 3.8 eV is HSE06's by our DFT code.", "As the Fermi level rises through the gap, the defect's charge goes from +2 to +1, then 0, then −2, then −4. (+2/+1) lies 0.25 eV above the valence-band top and 3.57 eV below the conduction-band bottom. (+1/0) lies 0.95 eV above the valence-band top and 2.87 eV below the conduction-band bottom. (0/−2) lies 1.39 eV above the valence-band top and 2.43 eV below the conduction-band bottom. It takes more than one electron at once (negative U), and there the charge −1 lies 0.67 eV higher. (−2/−4) lies 1.83 eV above the valence-band top and 2.00 eV below the conduction-band bottom. It takes more than one electron at once (negative U), and there the charge −3 lies 0.51 eV higher.", "Counting from the valence-band top, the study from r²SCAN's energies, in the same gap, has (+1/0) at 1.13 eV; (0/−2) at 1.42 eV; (−2/−4) at 1.73 eV.", "At a charge of −4, one Zn atom nearby moves 1.2 Å towards the site, and then has 3 O at 1.87 Å, while one other Zn atom moves 1.2 Å towards the site. At a charge of −2, one O atom nearby moves 1.7 Å, and then has 1 O at 1.51 Å. At a charge of 0, one O atom nearby moves 1.7 Å, into the empty site, and then has 2 O at 1.49 Å. At a charge of +1, with one unpaired electron and 90% of the atoms' spin on two O, one O atom nearby moves 1.7 Å, into the empty site, and then has 2 O at 1.47 Å. At a charge of +2, one O atom nearby moves 2.3 Å, into the empty site, and then has 2 O at 1.48 Å, and 5 atoms have between them formed 3 O–O bonds of 1.48 to 1.56 Å.", "At a charge of +2, HSE06 leaves a force of 1.7 eV/Å, net of any in the perfect cell, on an atom, so that state might gain up to some tenths of an eV by relaxing.", "At a charge of −2 or above, the vacancy's holes can bond the anions around it in many ways. So further starting structures brought those anions together, or moved one towards the empty site. The most promising new structures, if any, were also relaxed in r²SCAN, and count where it finds them clearly lower. A still lower one isn't ruled out. That near the valence-band top, and at so high a charge, (+2/+1) may not lie in the gap at all, given the error of the correction for the cell's size.", "The study in r²SCAN has these doubts, which the hybrid hasn't tested. With the Fermi level at the conduction-band bottom, Zn on Pd's site and a distant vacancy of Zn together cost 1.0 eV less, so there this vacancy may turn into such a pair.", "In the study in r²SCAN, the last hole at a charge of +2 is bound hardly more deeply, if at all, than one that traps itself in the perfect crystal, which gains perhaps 0.23 eV with its self-interaction avoided. So it may belong or pass to the host, and that charge may not be stable. In such a compound of Pd, HSE06's gap may be too wide as well as too narrow, and the levels' depths err with it."], "on_the_method": {"known_error": "This sort of defect wasn't checked systematically, but donors' levels deeper than 0.1 eV were 0.3 eV from measured ones on average, and anion vacancies' 0.5 eV."}}, "run_times": {"this_property": ["Our DFT code, r²SCAN single point (22 atoms, 32 k-points): 18 s on 4 vCPUs (Intel Xeon).", "Our DFT code, HSE06 single point with band energies (22 atoms, 32 k-points, bands at 1 k-point): 82 s on 16 vCPUs (Intel Xeon).", "Our DFT code, r²SCAN single point with band energies (22 atoms, 80 k-points, bands at 4 k-points): 24 s on 4 vCPUs (Intel Xeon).", "Our DFT code, r²SCAN DFPT Γ-point phonons, permittivity and Born charges with their ground state (22 atoms, 54 k-points, further k-points of its own for the field's response): 45 s on 16 vCPUs (AMD EPYC).", "pydefect, finite-size charge corrections, 55 runs: 1 to 4 s each on 4 vCPUs, summing to 2.0 min.", "Its runs, timed or not, include those on the perfect crystal, and the semilocal search for the defect's structures."]}}